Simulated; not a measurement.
{"formula": "NaPb2InCl8", "space_group": "P2/m", "property": "refractive index and optical absorption", "method": {"name": "r²SCAN+rVV10 by independent particles, moved to HSE06's gap, without excitons, local fields, phonons or spin–orbit coupling", "program": "dft", "known_error": "In our tests on 54 crystals with direct gaps over 1.2 eV, it missed the refractive index measured below the gap by 3% on average, while Abbe numbers were about a quarter too high, and absorption near the edge was often only half the measured."}, "notes": ["If p, d or f levels of Pb form a band edge, spin–orbit coupling mixes them, which can brighten a weak or forbidden transition, though not one that parity forbids, and can shrink the spread between polarisations.", "The onsets share the error of HSE06's gap. In our tests on ten halides of Tl or Pb, HSE06 without spin–orbit coupling missed the measured gap by 0.3 eV on average, either way.", "In our tests on five halides of Tl or Pb, HSE06's gap with the coupling was 0.4 to 1.0 eV narrower than the measured one.", "Coordinates of k are in the reciprocal axes of the conventional cell.", "The remaining notes are on the crystal's structure and ground state.", "Without spin–orbit coupling, the gap in r²SCAN+rVV10 of a halide of Tl or Pb is typically about 10% too narrow.", "With spin–orbit coupling a gap in r²SCAN+rVV10 is usually too narrow, so it needn't be nearer the real one than the gap without."], "caution": "Some of these results are doubtful; see the notes after them.", "structure": {"cell": {"a": 6.276, "b": 8.246, "c": 6.565, "beta": 90.41}, "sites": [["Na", "1a", 0, 0, 0], ["Pb", "2l", 0.5, 0.2505, 0.5], ["In", "1b", 0, 0.5, 0], ["Cl", "2m", 0.2545, 0, 0.6574], ["Cl", "2n", 0.2128, 0.5, 0.6747], ["Cl", "4o", 0.2338, 0.2736, 0.1371]], "relaxed_in": "r²SCAN+rVV10", "starting_structure": "a calculated one from the Alexandria database"}, "values": {"refractive_index_at_long_wavelengths": 1.91, "electronic_permittivity": 3.66, "refractive_index_at_589_nm": 1.97, "refractive_index_at_589_nm_by_polarisation": {"at 40° from c": 1.96, "at 40° from a": 1.98, "along b": 1.98}, "birefringence_at_long_wavelengths": 0.022, "birefringence_at_589_nm": 0.024, "abbe_number": 21, "onset_of_direct_absorption_at_1_per_μm_eV": 3.84, "onset_above_band_gap_eV": 0.22, "onset_of_direct_absorption_at_10_per_μm_eV": 4.22, "direct_absorption_at_589_nm_per_μm": 0, "efficiency_of_an_ideal_solar_cell_0.5_μm_thick_by_direct_absorption_percent": 0.2}, "ground_state": {"method": "r²SCAN+rVV10", "program": "dft", "energy_above_hull_meV_per_atom": 55, "magnetic_order": "none"}, "notes_on_the_results": {"notes": ["Every transition is moved up by 0.59 eV, which makes the least direct gap 3.72 eV, as in HSE06. The band gap in HSE06 is 3.63 eV, and without phonons nothing is absorbed between the two.", "The transition across r²SCAN+rVV10's least direct gap, at the zone-boundary point k = (0.5, 0, 0), is forbidden or nearly so: its Kane energy 2|p|²/m is under 0.01 eV. The first transition at that point whose mean Kane energy is 1 eV or more lies 0.63 eV higher.", "Some polarisation reaches 1 per μm at 3.83 eV, and at 4.06 eV all of them do, a spread of 0.23 eV. The first polarisation lies at 44° from a and the last at 34° from a, 78° apart.", "Up to 11 eV, the mean ε₂, smoothed by 0.1 eV, has peaks of 1.1 at 4.3 eV, 3.8 at 5.5 eV and 8.3 at 6.8 eV.", "Spin–orbit coupling, which is left out, narrows the least direct gap by 0.24 eV, and may move the onsets by as much."]}, "run_times": {"this_property": ["HSE06 single point with band energies (12 atoms, 16 k-points, bands at 7 k-points): 18 s on 16 vCPUs (Intel Xeon).", "r²SCAN+rVV10 single point with independent-particle optics (12 atoms, 54 k-points, 114 bands, k·p interpolation between the k-points): 2.1 min on 4 vCPUs (Intel Xeon).", "r²SCAN+rVV10 single point with independent-particle optics (12 atoms, 54 k-points, 1 k-point for the optics, 26 empty bands): 46 s on 4 vCPUs (Intel Xeon).", "Together these used 16 vCPU-minutes."]}}